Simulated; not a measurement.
{"material": "amorphous In₀.₇La₀.₃O₁.₅ on 4H-SiC", "family": "amorphous insulators on GaN and silicon carbide", "design": {"channel": "4H-SiC", "host": "In", "guest": "La", "share": 0.3, "nitrogen": 0}, "what": "one cell of amorphous In₀.₇La₀.₃O₁.₅", "formula": "In31La13O66", "method": "Quenched from the melt with the learned potential PET-MAD, which also gave the vibrations, and relaxed with its cell in r²SCAN (our DFT code). The gap with vibrations is from one snapshot, so its difference from the gap at rest is noisy. A gap is at Γ. It passes over one filled level for every 20 anions, and up to as many empty ones that are spread over fewer than ten atoms. The optical permittivity is from r²SCAN in VASP.", "check_against_measurements": {"summary": "Barriers for holes were compared with 18 photoemission values from three groups, mostly of simple oxides on GaN. A change of insulator within one group's values was 0.63 eV off, against 1.03 eV for predicting no change, but among the metal oxides alone it was hardly better than predicting no change. Barriers for electrons failed the same check (1.6 eV off, no better than no change), and oxynitrides, the interface's own dipole and the other properties are unchecked.", "properties": {"barrier for holes": {"bar": "missed, with an error in a change of 0.63 eV, where 0.5 was allowed and predicting no change gives 1.03", "least_change_taken_as_resolved": "0.65 eV"}}, "failed": {"barrier for electrons": "an error in a change of 1.63 eV, against a bar of 0.50 and 1.60 for predicting no change"}}, "known_limit": "Against 12 measured cases on GaN and SiC, ten of this method's conduction edges were within about 0.8 eV, as often high as low. MgO's was about 3 eV too low, and that of an oxide of Al and Ti 1.5 eV too high. So a change in the barrier for electrons between insulators was no better than predicting none.", "caveats": ["By our own rule, a cell is partly crystallised if its cations' strongest Bragg peak is over half a perfect crystal's. Glassy ones have 0.15 to 0.4 of it, and some lie between.", "The hybrid's gaps of these glasses can miss those of real films by about 2 eV either way. Silica's is 9.9 eV against a measured 8.9 (Afanas'ev and Stesmans, 2000), and MgO's barriers on GaN are 2.3 eV for holes and 0.1 for electrons, against a measured 1.2 and 2.8 (Supardan and colleagues, 2019)."], "quench_ps": 13.8, "partly_crystallised": false, "density_g_cm3": 6.483, "optical_permittivity_zz": 4.376, "gap_ev": {"r2scan": 1.963, "hse06": 2.884, "dielectric_dependent_pbe0": 3.423, "dielectric_dependent_pbe0_with_vibrations": 3.18}, "cations": {"In": {"anions_around": 5.387, "median_bond_angstrom": 2.165}, "La": {"anions_around": 6.769, "median_bond_angstrom": 2.487}}, "largest_force_left_ev_angstrom": 0.024, "structure_from_learned_potential": {"lattice_angstrom": [[11.899, 0.0, 0.0], [0.0, 11.899, 0.0], [0.0, 0.0, 11.899]], "sites_fractional": [["In", 0.824, 0.961, 0.7496], ["O", 0.0063, 0.7139, 0.8117], ["O", 0.2532, 0.5023, 0.2045], ["In", 0.0937, 0.4228, 0.2673], ["O", 0.7324, 0.3738, 0.9416], ["O", 0.7363, 0.0812, 0.8565], ["O", 0.5595, 0.2004, 0.7854], ["La", 0.2811, 0.0076, 0.488], ["O", 0.7242, 0.3678, 0.6569], ["O", 0.6709, 0.3584, 0.4085], ["O", 0.3819, 0.661, 0.7281], ["O", 0.21, 0.1008, 0.6274], ["O", 0.0328, 0.5906, 0.2258], ["O", 0.7996, 0.5851, 0.0711], ["La", 0.053, 0.8744, 0.921], ["In", 0.3226, 0.8285, 0.6916], ["La", 0.6668, 0.5191, 0.2735], ["O", 0.0411, 0.4858, 0.4289], ["In", 0.8734, 0.6687, 0.9195], ["In", 0.1575, 0.3825, 0.5312], ["O", 0.414, 0.9635, 0.7871], ["In", 0.3688, 0.5489, 0.3517], ["In", 0.6999, 0.197, 0.687], ["O", 0.8414, 0.8844, 0.1441], ["La", 0.5177, 0.7664, 0.1036], ["O", 0.2197, 0.5343, 0.9579], ["O", 0.8963, 0.5113, 0.6608], ["O", 0.3304, 0.7265, 0.334], ["O", 0.7711, 0.5662, 0.4416], ["In", 0.846, 0.0657, 0.4953], ["In", 0.0259, 0.6176, 0.6759], ["O", 0.441, 0.1091, 0.5523], ["O", 0.7188, 0.5908, 0.852], ["O", 0.5249, 0.8958, 0.2656], ["In", 0.9577, 0.9379, 0.2764], ["In", 0.6156, 0.5212, 0.9791], ["O", 0.0919, 0.8237, 0.2713], ["La", 0.6158, 0.7463, 0.778], ["O", 0.8441, 0.8971, 0.5805], ["O", 0.4794, 0.1235, 0.9798], ["O", 0.9835, 0.7178, 0.542], ["In", 0.5689, 0.0166, 0.8598], ["In", 0.7077, 0.8725, 0.2898], ["O", 0.9522, 0.0438, 0.961], ["O", 0.1633, 0.5191, 0.7089], ["In", 0.879, 0.7048, 0.1817], ["In", 0.5313, 0.0491, 0.1366], ["In", 0.0722, 0.1544, 0.3571], ["La", 0.3595, 0.1823, 0.7325], ["O", 0.5039, 0.6646, 0.9259], ["In", 0.3447, 0.5093, 0.6437], ["O", 0.871, 0.7812, 0.3443], ["O", 0.6824, 0.7166, 0.2164], ["In", 0.1488, 0.6265, 0.0983], ["In", 0.789, 0.9924, 0.0107], ["In", 0.5716, 0.9826, 0.5559], ["O", 0.6757, 0.6644, 0.6241], ["In", 0.7961, 0.7336, 0.5053], ["O", 0.9952, 0.0976, 0.2108], ["O", 0.999, 0.7189, 0.044], ["O", 0.223, 0.0598, 0.3151], ["O", 0.8582, 0.1247, 0.6641], ["O", 0.0073, 0.9579, 0.7431], ["O", 0.528, 0.5613, 0.1296], ["O", 0.5493, 0.1572, 0.274], ["O", 0.031, 0.3523, 0.1221], ["O", 0.0586, 0.2852, 0.8838], ["O", 0.2915, 0.7253, 0.0738], ["O", 0.1714, 0.9729, 0.0486], ["O", 0.6396, 0.9354, 0.7115], ["O", 0.7964, 0.0144, 0.3328], ["O", 0.4316, 0.866, 0.5514], ["In", 0.6318, 0.5131, 0.5441], ["O", 0.7833, 0.3793, 0.1947], ["La", 0.1145, 0.6776, 0.3985], ["La", 0.2587, 0.8972, 0.2064], ["La", 0.5024, 0.2656, 0.4298], ["O", 0.6725, 0.1255, 0.5234], ["O", 0.5274, 0.6066, 0.4106], ["La", 0.7513, 0.2042, 0.2688], ["La", 0.0835, 0.1585, 0.041], ["O", 0.26, 0.5345, 0.4872], ["O", 0.0185, 0.0048, 0.4524], ["O", 0.1943, 0.8325, 0.569], ["O", 0.6468, 0.8454, 0.4584], ["O", 0.45, 0.4048, 0.2889], ["O", 0.6191, 0.9194, 0.0079], ["O", 0.4872, 0.4299, 0.5777], ["In", 0.027, 0.886, 0.5877], ["In", 0.3122, 0.9862, 0.936], ["O", 0.8011, 0.8308, 0.8732], ["O", 0.2244, 0.1219, 0.8712], ["La", 0.8749, 0.3898, 0.5023], ["O", 0.6963, 0.1346, 0.085], ["In", 0.6116, 0.2423, 0.9599], ["O", 0.4035, 0.9362, 0.077], ["In", 0.4003, 0.4364, 0.1231], ["In", 0.1077, 0.4432, 0.8583], ["La", 0.0536, 0.1601, 0.7326], ["In", 0.3249, 0.6691, 0.9039], ["O", 0.2472, 0.8233, 0.8523], ["O", 0.1696, 0.2988, 0.3706], ["O", 0.4967, 0.3826, 0.9888], ["O", 0.0256, 0.3032, 0.6057], ["In", 0.8801, 0.421, 0.0596], ["O", 0.2856, 0.3408, 0.6481], ["O", 0.9409, 0.493, 0.9047], ["In", 0.8045, 0.4466, 0.7902], ["In", 0.4881, 0.7774, 0.4073], ["O", 0.9057, 0.2145, 0.4071]]}, "structure_after_r2scan": {"lattice_angstrom": [[11.589, 0.278, -0.082], [0.278, 11.688, 0.065], [-0.082, 0.065, 12.151]], "sites_fractional": [["In", 0.8187, 0.9768, 0.7509], ["O", 0.9837, 0.7291, 0.7809], ["O", 0.2379, 0.5335, 0.224], ["In", 0.0896, 0.4309, 0.2507], ["O", 0.7542, 0.3756, 0.9285], ["O", 0.7257, 0.0955, 0.8561], ["O", 0.5568, 0.2462, 0.7673], ["La", 0.2466, 0.0081, 0.5069], ["O", 0.7273, 0.3915, 0.6442], ["O", 0.6681, 0.3535, 0.3984], ["O", 0.3841, 0.6618, 0.7215], ["O", 0.2463, 0.0248, 0.6936], ["O", 0.0062, 0.5943, 0.2264], ["O", 0.7822, 0.5955, 0.0532], ["La", 0.0449, 0.8778, 0.9281], ["In", 0.3042, 0.8403, 0.7002], ["La", 0.6617, 0.5191, 0.2675], ["O", 0.0405, 0.4659, 0.4203], ["In", 0.8626, 0.6819, 0.9082], ["In", 0.1735, 0.3586, 0.5012], ["O", 0.433, 0.9092, 0.8237], ["In", 0.3576, 0.5497, 0.3606], ["In", 0.6927, 0.218, 0.6677], ["O", 0.8441, 0.893, 0.1512], ["La", 0.5183, 0.7734, 0.094], ["O", 0.2681, 0.5026, 0.9906], ["O", 0.9607, 0.4307, 0.6693], ["O", 0.3084, 0.733, 0.3578], ["O", 0.7666, 0.5626, 0.4339], ["In", 0.8515, 0.0591, 0.4977], ["In", 0.0368, 0.5818, 0.7018], ["O", 0.425, 0.1176, 0.5513], ["O", 0.7218, 0.5961, 0.8311], ["O", 0.5002, 0.8748, 0.2708], ["In", 0.9584, 0.9384, 0.281], ["In", 0.6229, 0.5286, 0.972], ["O", 0.0964, 0.8109, 0.2444], ["La", 0.5776, 0.7364, 0.7503], ["O", 0.8432, 0.8942, 0.5893], ["O", 0.484, 0.1333, 0.9494], ["O", 0.9725, 0.676, 0.5601], ["In", 0.5763, 0.9986, 0.8682], ["In", 0.6907, 0.882, 0.2947], ["O", 0.9524, 0.0597, 0.9614], ["O", 0.194, 0.5426, 0.7818], ["In", 0.8685, 0.7111, 0.1772], ["In", 0.53, 0.075, 0.1144], ["In", 0.0719, 0.1572, 0.36], ["La", 0.3683, 0.1871, 0.7386], ["O", 0.5016, 0.6637, 0.9204], ["In", 0.3326, 0.5058, 0.6522], ["O", 0.8832, 0.779, 0.3539], ["O", 0.6889, 0.7224, 0.2208], ["In", 0.1437, 0.6681, 0.1312], ["In", 0.7952, 0.0031, 0.0161], ["In", 0.5624, 0.9859, 0.5601], ["O", 0.6672, 0.6599, 0.6088], ["In", 0.7924, 0.731, 0.5014], ["O", 0.984, 0.1107, 0.213], ["O", 0.993, 0.7166, 0.0341], ["O", 0.226, 0.053, 0.3233], ["O", 0.8596, 0.1402, 0.6597], ["O", 0.0054, 0.9704, 0.7498], ["O", 0.5268, 0.5751, 0.1276], ["O", 0.5534, 0.1504, 0.264], ["O", 0.0551, 0.3805, 0.0868], ["O", 0.0453, 0.2865, 0.8758], ["O", 0.2957, 0.7304, 0.0686], ["O", 0.1685, 0.9732, 0.0497], ["O", 0.6387, 0.9357, 0.7135], ["O", 0.7883, 0.0162, 0.338], ["O", 0.4256, 0.8662, 0.5654], ["In", 0.618, 0.5085, 0.535], ["O", 0.8128, 0.3885, 0.1962], ["La", 0.0942, 0.6807, 0.4056], ["La", 0.2736, 0.9029, 0.2155], ["La", 0.4964, 0.2578, 0.412], ["O", 0.6664, 0.1244, 0.5233], ["O", 0.5219, 0.6058, 0.4048], ["La", 0.764, 0.2064, 0.2585], ["La", 0.0838, 0.1633, 0.0424], ["O", 0.2462, 0.5285, 0.4964], ["O", 0.0199, 0.9921, 0.4415], ["O", 0.177, 0.8137, 0.5742], ["O", 0.6394, 0.8507, 0.4593], ["O", 0.4426, 0.4103, 0.2777], ["O", 0.6269, 0.9318, 0.0273], ["O", 0.4685, 0.4248, 0.5615], ["In", 0.0133, 0.8395, 0.6344], ["In", 0.3052, 0.9796, 0.933], ["O", 0.8172, 0.861, 0.8915], ["O", 0.2298, 0.1384, 0.8843], ["La", 0.8717, 0.3956, 0.4892], ["O", 0.7001, 0.1529, 0.0777], ["In", 0.6246, 0.2488, 0.9357], ["O", 0.4024, 0.9593, 0.0793], ["In", 0.3941, 0.4597, 0.1144], ["In", 0.1258, 0.4323, 0.9128], ["La", 0.067, 0.1606, 0.7322], ["In", 0.315, 0.6549, 0.9003], ["O", 0.2291, 0.8149, 0.8543], ["O", 0.1807, 0.2977, 0.3327], ["O", 0.5209, 0.3872, 0.0009], ["O", 0.1246, 0.1911, 0.5367], ["In", 0.8821, 0.435, 0.0478], ["O", 0.2595, 0.3412, 0.6597], ["O", 0.9533, 0.5134, 0.8946], ["In", 0.8227, 0.444, 0.7826], ["In", 0.4738, 0.7787, 0.4188], ["O", 0.9007, 0.2163, 0.4132]]}, "run_times": ["r²SCAN and HSE06 on the channel's crystal in our DFT code (8 atoms): 8 s on 16 vCPUs (Intel Xeon).", "melt, quench and vibrations of the glass with PET-MAD, 6 runs (110 atoms): 1,729 to 2,575 s each on 4 vCPUs (AMD EPYC).", "r²SCAN relaxation of the glass in our DFT code, 6 runs (110 atoms): 214 to 796 s each on 16 vCPUs (AMD EPYC, Intel Xeon).", "levels of the glass in our DFT code, once with HSE06 and twice with dielectric-dependent PBE0, 6 runs (110 atoms): 312 to 891 s each on 16 vCPUs (AMD EPYC, Intel Xeon).", "melt and quench of the insulator on the channel with PET-MAD, 10 runs (280 atoms): 978 to 2,287 s each on 16 vCPUs (AMD EPYC).", "r²SCAN relaxation of the stack in our DFT code, 10 runs (376 atoms): 266 to 1,070 s each on 16 vCPUs (AMD EPYC, Intel Xeon)."]}